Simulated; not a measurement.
{"formula": "ScMnFe4", "space_group": "F-43m", "property": "magnetocrystalline anisotropy and orbital moments", "method": {"name": "r²SCAN with spin–orbit coupling, by second variation with a local stand-in for r²SCAN's exchange–correlation kernel in the spins' response", "program": "dft", "known_error": "We haven't tested its orbital moments against measurements."}, "notes": ["Orbital moments are means over a site's atoms, within atomic spheres, in second variation, and positive where parallel to the atom's spin.", "The finest k-mesh has 432 points, with 58 empty bands and a smearing of 0.1 eV.", "The remaining notes are on the crystal's structure and ground state.", "r²SCAN puts the magnetic metals Cr, Fe and Co too low in energy beside many of their compounds, so one that has been made can seem unstable, most of all where that element is among its competing phases.", "r²SCAN can give a metal moments that are too large, or that the real one lacks, and can choose the wrong order."], "structure": {"cell": {"a": 6.95}, "sites": [["Sc", "4a", 0, 0, 0], ["Mn", "4c", 0.25, 0.25, 0.25], ["Fe", "16e", 0.6249, 0.6249, 0.6249]], "relaxed_in": "r²SCAN", "starting_structure": "a calculated one from the Alexandria database"}, "values": {"anisotropy_constant_MJ_per_m3": null, "spin_magnetisation_T": 1.8, "orbital_moments_μB": {"spins along a": {"Mn": -0.002, "Fe": 0.035}}}, "ground_state": {"method": "r²SCAN", "program": "dft", "energy_above_hull_meV_per_atom": 71, "magnetic_order": "ferrimagnetic"}, "notes_on_the_results": {"notes": ["Spin–orbit coupling is added to the collinear state by second variation. In r²SCAN the spin moments within atomic spheres are Sc −0.52, Mn 3.85, Fe 2.63 μB.", "The crystal and its order are cubic, so to second order in the coupling no direction is favoured. The fourth-order constant that is left isn't calculated. In a metal it is usually some hundredths of a MJ/m³, but can be much more where an atom has a large orbital moment."]}, "run_times": {"this_property": ["r²SCAN single point with force-theorem magnetic anisotropy (6 atoms, 432 k-points, spin-polarised): 37 s on 4 vCPUs (AMD EPYC)."]}}